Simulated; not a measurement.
{"formula": "CoNb2O6", "space_group": "C2/m", "property": "altermagnetism and spin splitting", "method": {"name": "r²SCAN+U (U = 2.3 eV on Co)", "program": "dft", "known_error": "Its classing of a given order agreed with a second analysis for all 137 antiferromagnets in our tests, so it is as sure as the calculated order and structure."}, "notes": ["The remaining notes are on the crystal's structure and ground state.", "In our tests on oxides, the gap in r²SCAN with a U missed measured ones by 0.5 eV on average, and was about as often too wide as too narrow.", "r²SCAN+U can choose the wrong magnetic order, or give one to a crystal that really has none."], "values": {"is_altermagnet": false, "largest_spin_moment_within_a_sphere_μB": 2.59}, "structure": {"cell": {"a": 9.055, "b": 6.736, "c": 7.344, "beta": 112.31}, "sites": [["Co", "4i", 0.3334, 0, 0.3306], ["Nb", "2a", 0, 0, 0], ["Nb", "2c", 0, 0, 0.5], ["Nb", "4i", 0.3342, 0, 0.8138], ["O", "4g", 0, 0.3057, 0], ["O", "4i", 0.0892, 0, 0.2912], ["O", "4i", 0.2209, 0, 0.02], ["O", "4i", 0.4333, 0, 0.638], ["O", "8j", 0.1676, 0.1896, 0.6605]], "relaxed_in": "r²SCAN+U (U = 2.3 eV on Co)", "starting_structure": "a calculated one from the Materials Project"}, "ground_state": {"method": "r²SCAN+U", "program": "dft", "energy_above_hull_meV_per_atom": 51, "magnetic_order": "antiferromagnetic"}, "notes_on_the_results": {"notes": ["In the calculated order, spins are parallel out to 3.10 Å, and opposed in half of the Co–Co pairs at 4.76 Å and in half at 5.62 Å. The real crystal's pattern can be another.", "It isn't an altermagnet, since a translation takes one spin's atoms to the other's, which makes the two spins' bands the same at every k-point. None of the orders that were searched is one.", "The remaining notes are on the crystal's structure and ground state.", "The crystal lies 51 meV per atom above another structure of this formula, a measured one (COD 8103680) in space group Pbcn."]}}